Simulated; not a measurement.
{"formula": "GdNbO4", "space_group": "C2/c", "property": "phonon spectrum", "method": {"name": "harmonic phonons by finite displacements in r²SCAN", "program": "The DFT code for the forces and phonopy 4.13 for the interpolation, with our own scripts for the force constants and sums", "known_error": "In our tests of r²SCAN on magnetic insulators, mostly with a U, the highest optical frequency at Γ, without any longitudinal shift, was typically 1% from the measured one and at worst 35% (17 crystals), and the entropy, which lacks the spins' part, up to 22% too low (4)."}, "notes": ["The force constants are from frozen waves at 6 distinct wavevectors, on a superlattice that is at least 10 Å across.", "The LO–TO splitting is from Born charges and ε∞ found by perturbation theory with PBEsol, on the crystal as relaxed in PBEsol, so the longitudinal modes and the highest frequency are less sure than the rest.", "The optical frequencies at Γ are without the shift of the longitudinal modes.", "The sums over the modes are given whether or not the crystal survives to each temperature, and leave out anharmonicity, thermal expansion and the spins' part.", "An instability between the calculated wavevectors could be missed, as could a weak one to a uniform strain.", "The Debye temperature is that of a Debye spectrum with the same mean frequency, and can lie far from the usual one, which rests on the sound waves.", "The dispersion's lines are in the reciprocal axes of the conventional cell, and run from Γ up to the wave that doubles the primitive cell. A point with * is interpolated, which is least sure for the lowest branches, and can make a real mode imaginary. At ζ = 0 the longitudinal modes have their shift for that direction.", "Wavevectors q are in the reciprocal axes of the conventional cell.", "The remaining notes are on the crystal's structure and ground state.", "In a wide-gap oxide of Ti, V, Nb, Ta, Mo or W, the gap in r²SCAN is typically 0 to 15% below the measured edge of absorption, by our tests.", "r²SCAN can choose the wrong magnetic order, or give one to a crystal that really has none."], "values": {"has_imaginary_modes": false, "highest_frequency_cm-1": 833, "optical_frequencies_at_gamma_cm-1": [116, 117, 125, 135, 153, 169, 176, 183, 183, 200, 215, 234, 235, 274, 314, 324, 329, 332, 366, 369, 412, 423, 437, 449, 526, 582, 625, 648, 652, 674, 689, 788, 807], "highest_longitudinal_frequency_at_gamma_cm-1": 825, "frequencies_at_zone_boundary_cm-1": {"q = (1/2, 1/2, 0)": [64, 101, 102, 114, 121, 143, 152, 157, 166, 172, 172, 201, 205, 212, 230, 249, 276, 302, 313, 347, 363, 364, 393, 421, 425, 429, 464, 475, 609, 634, 634, 651, 716, 778, 804, 807], "q = (1, 0, 0)": [65, 72, 86, 95, 116, 120, 135, 139, 147, 151, 167, 186, 189, 221, 250, 253, 272, 300, 314, 323, 391, 400, 412, 413, 415, 423, 462, 499, 585, 644, 666, 686, 705, 726, 806, 821], "q = (1/2, 1/2, 1/2)": [73, 92, 106, 113, 130, 133, 153, 157, 174, 177, 192, 200, 216, 225, 240, 255, 300, 316, 320, 326, 362, 369, 383, 424, 428, 437, 455, 469, 605, 614, 649, 652, 690, 788, 796, 833], "q = (0, 0, 1/2)": [90, 90, 109, 109, 119, 119, 145, 145, 197, 197, 210, 210, 225, 225, 258, 258, 315, 315, 324, 324, 359, 359, 382, 382, 433, 433, 460, 460, 610, 610, 661, 661, 732, 732, 801, 801], "q = (1, 0, 1/2)": [93, 93, 100, 100, 122, 122, 150, 150, 194, 194, 209, 209, 216, 216, 234, 234, 322, 322, 332, 332, 357, 357, 400, 400, 434, 434, 462, 462, 616, 616, 645, 645, 731, 731, 808, 808]}, "dispersion_cm-1": {"(ζ, 0, 0)": {"ζ = 0": [0, 0, 0, 116, 117, 125, 137, 153, 176, 183, 183, 185, 215, 234, 235, 235, 274, 314, 324, 332, 359, 366, 381, 412, 423, 437, 449, 526, 619, 625, 648, 674, 689, 776, 788, 807], "ζ = 1/2*": [65, 80, 109, 122, 129, 141, 149, 154, 162, 171, 178, 198, 205, 225, 228, 252, 252, 308, 311, 350, 354, 392, 401, 404, 421, 430, 463, 473, 618, 619, 643, 648, 726, 768, 800, 812], "ζ = 1": [65, 72, 86, 95, 116, 120, 135, 139, 147, 151, 167, 186, 189, 221, 250, 253, 272, 300, 314, 323, 391, 400, 412, 413, 415, 423, 462, 499, 585, 644, 666, 686, 705, 726, 806, 821]}, "(0, ζ, 0)": {"ζ = 0": [0, 0, 0, 116, 117, 125, 135, 157, 169, 176, 183, 183, 200, 215, 235, 273, 295, 314, 324, 329, 332, 366, 369, 412, 423, 449, 478, 531, 582, 648, 652, 674, 689, 732, 807, 819], "ζ = 1/2*": [39, 44, 79, 103, 115, 119, 129, 146, 160, 169, 173, 184, 195, 223, 237, 270, 287, 302, 309, 327, 358, 382, 389, 414, 422, 442, 471, 516, 583, 645, 661, 688, 688, 731, 806, 820], "ζ = 1": [65, 72, 86, 95, 116, 120, 135, 139, 147, 151, 167, 186, 189, 221, 250, 253, 272, 300, 314, 323, 391, 400, 412, 413, 415, 423, 462, 499, 585, 644, 666, 686, 705, 726, 806, 821]}, "(0, 0, ζ)": {"ζ = 0": [0, 0, 0, 116, 117, 125, 151, 153, 176, 179, 183, 196, 215, 225, 234, 235, 274, 314, 324, 332, 332, 366, 396, 412, 423, 437, 449, 526, 625, 648, 649, 674, 689, 778, 788, 807], "ζ = 1/4*": [53, 66, 110, 112, 130, 130, 150, 161, 172, 174, 190, 215, 215, 231, 234, 260, 268, 313, 321, 329, 343, 362, 399, 409, 420, 440, 442, 487, 614, 649, 655, 656, 694, 771, 800, 803], "ζ = 1/2": [90, 90, 109, 109, 119, 119, 145, 145, 197, 197, 210, 210, 225, 225, 258, 258, 315, 315, 324, 324, 359, 359, 382, 382, 433, 433, 460, 460, 610, 610, 661, 661, 732, 732, 801, 801]}}, "density_of_states": {"bin_width_cm-1": 50, "percent_of_modes": [1, 6, 13, 12, 11, 5, 9, 7, 10, 4, 0, 1, 7, 5, 2, 3, 5]}, "mean_frequency_cm-1": 355, "mean_frequency_by_element_cm-1": {"Gd": 135, "Nb": 264, "O": 433}, "debye_temperature_of_the_mean_frequency_K": 681, "widest_gap_cm-1": 51, "branch_groups": [{"branches": 28, "range_cm-1": [0, 531], "kinetic_energy_percent": {"O": 61, "Gd": 21, "Nb": 18}}, {"branches": 8, "range_cm-1": [582, 833], "kinetic_energy_percent": {"O": 88, "Nb": 12}}], "zero_point_energy_meV_per_atom": 66.0, "vibrational_free_energy_meV_per_atom": {"50 K": 66, "100 K": 64, "200 K": 55, "298 K": 37, "600 K": -52, "1000 K": -225}, "vibrational_entropy_J_per_K_mol_atoms": {"50 K": 1.3, "100 K": 5.2, "200 K": 13.4, "298 K": 20.3, "600 K": 35.2, "1000 K": 47.4}, "isochoric_heat_capacity_J_per_K_mol_atoms": {"50 K": 3.1, "100 K": 8.4, "200 K": 15.4, "298 K": 19.1, "600 K": 23.1, "1000 K": 24.2}, "isochoric_specific_heat_at_298_K_J_per_g_K": 0.365, "mean_on_site_force_constant_N_per_m": {"Gd": 207, "Nb": 597, "O": 215}, "rms_displacement_along_one_axis_at_298_K_Å": {"Gd": 0.066, "Nb": 0.064, "O": 0.085}, "rms_displacement_along_one_axis_at_0_K_Å": {"Gd": 0.031, "Nb": 0.033, "O": 0.057}, "rms_displacement_by_axis_at_298_K_Å": {"Gd": {"a": 0.068, "b": 0.066, "c": 0.069}, "Nb": {"a": 0.066, "b": 0.071, "c": 0.06}, "O": {"a": 0.087, "b": 0.083, "c": 0.086}}}, "structure": {"cell": {"a": 7.151, "b": 11.12, "c": 5.127, "beta": 131.62}, "sites": [["Gd", "4e", 0, 0.1286, 0.25], ["Nb", "4e", 0, 0.6072, 0.25], ["O", "8f", 0.1571, 0.2909, 0.6611], ["O", "8f", 0.2444, 0.4674, 0.1968]], "relaxed_in": "r²SCAN", "starting_structure": "a calculated one from the Materials Project"}, "ground_state": {"method": "r²SCAN", "program": "dft", "energy_above_hull_meV_per_atom": 0, "magnetic_order": "antiferromagnetic"}, "notes_on_the_results": {"notes": ["The zone's boundary is listed only where a wave doubles the cell. The softest mode there has 57% of its kinetic energy on Gd, 23% on Nb and 20% on O. O moves furthest.", "The forces are those of its calculated antiferromagnetic order at 0 K."]}, "run_times": {"this_property": ["r²SCAN single point, 21 runs (12 atoms, 72 k-points, spin-polarised): 48 to 69 s each on 4 vCPUs (AMD EPYC), summing to 20 min.", "r²SCAN single point, 64 runs (24 atoms, 36 k-points, spin-polarised): 28 to 86 s each on 16 vCPUs, summing to 53 min.", "PBEsol single point (12 atoms, 60 k-points, spin-polarised): 20 s on 4 vCPUs (AMD EPYC).", "PBEsol single point (12 atoms, 288 k-points, spin-polarised): 23 s on 16 vCPUs (AMD EPYC).", "PBEsol relaxation (12 atoms, 60 k-points, spin-polarised, 11 steps): 2.6 min on 4 vCPUs (AMD EPYC).", "PBEsol single point with band energies, 3 runs (12 atoms, 288 k-points, spin-polarised): from 22 s (bands at 17 k-points) to 42 s (bands at 111 k-points) on 16 vCPUs (AMD EPYC), summing to 97 s.", "PBEsol DFPT permittivity and Born charges with their ground state (12 atoms, 60 k-points, 72-point k-mesh for the field's response in a reduced basis, spin-polarised): 87 s on 16 vCPUs (AMD EPYC).", "phonopy, phonon spectrum and thermal properties from given force constants (12 atoms): 6 s on 4 vCPUs (AMD EPYC).", "phonopy, phonon density of states from given force constants (12 atoms): 4 s on 4 vCPUs (AMD EPYC).", "phonopy, phonon dispersion from given force constants (12 atoms): 2 s on 4 vCPUs (AMD EPYC).", "Together these used 17 vCPU-hours."]}}